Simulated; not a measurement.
{"formula": "Zr2SeS2", "space_group": "C2/c", "property": "band gap", "method": {"name": "HSE06, without phonons or spin–orbit coupling", "program": "dft", "known_error": "In our tests HSE06 closed several narrow gaps, of up to 0.3 eV, and an optical one of 0.75 eV. A zero can also be false where the real crystal has a lower symmetry."}, "notes": ["The calculation keeps the crystal's symmetry, so it could miss a gap that needs orbitals or charges to order, or atoms to pair."], "structure": {"cell": {"a": 6.419, "b": 11.035, "c": 6.402, "beta": 110.39}, "sites": [["Zr", "8f", 0.2378, 0.0876, 0.0029], ["Se", "4e", 0, 0.4055, 0.25], ["S", "4e", 0, 0.0866, 0.25], ["S", "4e", 0, 0.7482, 0.25]], "relaxed_in": "r²SCAN", "starting_structure": "a calculated one from the Alexandria database"}, "values": {"band_gap_eV": 0.0}, "ground_state": {"method": "r²SCAN", "program": "dft", "energy_above_hull_meV_per_atom": 38, "band_gap_eV": 0.0, "magnetic_order": "none"}, "run_times": {"this_property": ["HSE06 single point with band energies (10 atoms, 84 k-points, bands at 10 k-points): 41 s on 16 vCPUs (Intel Xeon)."]}}